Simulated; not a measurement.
{"formula": "ZrTi2Ni2Pd2As4", "space_group": "Pm", "property": "Bader charges", "method": {"name": "r²SCAN, with Bader's analysis of the density", "program": "our DFT code", "known_error": "In our tests on over 100 crystals, our DFT code's and VASP's mean charges of an element differed by 0.01 e in the median, and by about 0.3 e at most, in perchlorates, where our DFT code's match a calculation with all the electrons."}, "notes": ["Sites are numbered by element in the order of the structure's list, and are given only where an element's atoms differ by 0.05 e or more.", "A Bader charge is not an oxidation state: in a salt it's usually smaller, and in an alloy it also counts how the atoms share the space.", "Our own script averages the atoms' charges, and gives any maximum of the density on a bond between two like atoms of a non-metal or metalloid to those atoms.", "Electrons between the atoms, as in an electride, count as an atom's unless the density has a maximum there."], "values": {"mean_charges_e": {"Zr": 1.68, "Ti": 1.44, "Ni": -0.13, "Pd": -0.46, "As": -0.85}, "charges_of_unlike_sites_e": {"Pd1": -0.52, "Pd2": -0.39, "As1": -0.89, "As2": -1.06, "As3": -0.85, "As4": -0.59}, "mean_basin_volumes_Å3": {"Zr": 13.6, "Ti": 10.4, "Ni": 13.0, "Pd": 17.6, "As": 20.2}}, "structure": {"cell": {"a": 6.293, "b": 3.77, "c": 7.437, "beta": 91.33}, "sites": [["Zr", "1a", 0, 0, 0], ["Ti", "1b", 0.0718, 0.5, 0.3682], ["Ti", "1b", 0.5661, 0.5, 0.4972], ["Ni", "1a", 0.3966, 0, 0.2421], ["Ni", "1b", 0.6783, 0.5, 0.129], ["Pd", "1a", 0.8833, 0, 0.6239], ["Pd", "1b", 0.1764, 0.5, 0.7487], ["As", "1a", 0.2962, 0, 0.5452], ["As", "1a", 0.7724, 0, 0.3036], ["As", "1b", 0.3042, 0.5, 0.0748], ["As", "1b", 0.7348, 0.5, 0.8153]], "relaxed_in": "r²SCAN", "starting_structure": "a calculated one from the Open Quantum Materials Database"}, "ground_state": {"method": "r²SCAN", "program": "our DFT code", "energy_above_hull_meV_per_atom": 20, "magnetic_order": "none"}, "run_times": {"this_property": ["Our DFT code, r²SCAN single point with Bader charges (11 atoms, 480 k-points): 32 s on 16 vCPUs (AMD EPYC)."]}}